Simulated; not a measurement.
{"formula": "K3ReClF6", "space_group": "P4/mbm", "property": "infrared spectrum", "method": {"name": "r²SCAN, from the harmonic vibrations at Γ and the Born charges, with those charges from Berry phases, and with the electronic permittivity in HSE06", "program": "dft", "known_error": "In our tests of r²SCAN on 200 measured infrared and Raman lines of 41 crystals, half of the frequencies were within 1.6% and nine in ten within 7%, soft ones worst, but no intensity was compared with a measurement; none of those tests was on a magnet."}, "notes": ["In our tests HSE06's electronic permittivity was 5% below the measured one in MnO, and 7 to 25% below PBEsol+U's in four oxides.", "By symmetry, the optical modes are 4A1g + 3B1g + 4B2g + 5Eg, seen in Raman spectra alone; 6A2u + 12Eu, seen in infrared spectra alone; and 3A1u + 3A2g + 5B1u + B2u, seen in neither.", "Only a few kinds of bond are examined in naming a mode's motion, so it may also stretch others.", "The lines are at their harmonic, transverse frequencies, and a negative one is imaginary. Stability away from Γ wasn't calculated. Intensities are areas, averaged over directions and for a mole of the formula as it's written. A relative one has the largest as 100, and is null where symmetry forbids the line. Brackets give the direction of the field that is absorbed. Only the main shares of the kinetic energy are given.", "The values leave out spin–orbit coupling.", "The remaining notes are on the crystal's structure and ground state.", "With spin–orbit coupling a gap in r²SCAN is usually too narrow, so it needn't be nearer the real one than the gap without.", "The magnetic orders were compared without spin–orbit coupling, which is strong on Re, and can change which is lowest.", "r²SCAN can choose the wrong magnetic order, or give one to a crystal that really has none."], "caution": "The crystal's structure or ground state is in some doubt; see the notes after the results.", "structure": {"cell": {"a": 8.187, "c": 5.991}, "sites": [["K", "2a", 0, 0, 0], ["K", "4h", 0.178, 0.678, 0.5], ["Re", "2d", 0, 0.5, 0], ["Cl", "2b", 0, 0, 0.5], ["F", "4g", 0.1693, 0.6693, 0], ["F", "8k", 0.3859, 0.8859, 0.2427]], "relaxed_in": "r²SCAN", "starting_structure": "a calculated one from the Materials Project"}, "values": {"infrared_active_lines": 18, "strongest_line_cm-1": null, "as_calculated_for_the_unstable_structure": {"strongest_line_cm-1": 519, "its_intensity_km_per_mol": 783, "total_intensity_km_per_mol": 1930, "highest_polar_longitudinal_frequency_cm-1": 576, "lines": [{"frequency_cm-1": -38, "symmetry": "A2g", "relative_intensity": null, "raman_active": false, "kinetic_energy": "F 100%", "motion": "turns ReF₆ groups"}, {"frequency_cm-1": -27, "symmetry": "Eu (⊥ c)", "relative_intensity": 12, "raman_active": false, "kinetic_energy": "K 90%"}, {"frequency_cm-1": 10, "symmetry": "Eu (⊥ c)", "relative_intensity": 0, "raman_active": false, "kinetic_energy": "K 97%"}, {"frequency_cm-1": 16, "symmetry": "B1g", "relative_intensity": null, "raman_active": true, "kinetic_energy": "F 99%", "motion": "turns ReF₆ groups"}, {"frequency_cm-1": 30, "symmetry": "Eg", "relative_intensity": null, "raman_active": true, "kinetic_energy": "F 99%", "motion": "turns ReF₆ groups"}, {"frequency_cm-1": 47, "symmetry": "Eu (⊥ c)", "relative_intensity": 1, "raman_active": false, "kinetic_energy": "Re 58%, F 32%", "motion": "shifts ReF₆ groups"}, {"frequency_cm-1": 49, "symmetry": "B1u", "relative_intensity": null, "raman_active": false, "kinetic_energy": "Re 54%, F 30%, K 16%", "motion": "shifts ReF₆ groups"}, {"frequency_cm-1": 55, "symmetry": "A1u", "relative_intensity": null, "raman_active": false, "kinetic_energy": "Cl 49%, K 47%"}, {"frequency_cm-1": 63, "symmetry": "A2u (∥ c)", "relative_intensity": 0, "raman_active": false, "kinetic_energy": "K 39%, Cl 38%, Re 15%"}, {"frequency_cm-1": 83, "symmetry": "Eu (⊥ c)", "relative_intensity": 1, "raman_active": false, "kinetic_energy": "K 44%, Cl 32%, Re 18%"}, {"frequency_cm-1": 88, "symmetry": "Eg", "relative_intensity": null, "raman_active": true, "kinetic_energy": "F 50%, K 50%"}, {"frequency_cm-1": 95, "symmetry": "B1u", "relative_intensity": null, "raman_active": false, "kinetic_energy": "K 83%"}, {"frequency_cm-1": 98, "symmetry": "Eu (⊥ c)", "relative_intensity": 12, "raman_active": false, "kinetic_energy": "K 77%"}, {"frequency_cm-1": 99, "symmetry": "Eg", "relative_intensity": null, "raman_active": true, "kinetic_energy": "F 52%, K 48%"}, {"frequency_cm-1": 99, "symmetry": "A1g", "relative_intensity": null, "raman_active": true, "kinetic_energy": "K 100%"}, {"frequency_cm-1": 106, "symmetry": "A2u (∥ c)", "relative_intensity": 16, "raman_active": false, "kinetic_energy": "K 82%"}, {"frequency_cm-1": 139, "symmetry": "B2g", "relative_intensity": null, "raman_active": true, "kinetic_energy": "K 98%"}, {"frequency_cm-1": 145, "symmetry": "B1g", "relative_intensity": null, "raman_active": true, "kinetic_energy": "K 98%"}, {"frequency_cm-1": 157, "symmetry": "A2g", "relative_intensity": null, "raman_active": false, "kinetic_energy": "K 65%, F 35%"}, {"frequency_cm-1": 163, "symmetry": "B1g", "relative_intensity": null, "raman_active": true, "kinetic_energy": "F 99%", "motion": "bends ReF₆ groups"}, {"frequency_cm-1": 165, "symmetry": "Eu (⊥ c)", "relative_intensity": 3, "raman_active": false, "kinetic_energy": "Cl 88%"}, {"frequency_cm-1": 178, "symmetry": "Eu (⊥ c)", "relative_intensity": 0, "raman_active": false, "kinetic_energy": "F 97%", "motion": "bends ReF₆ groups"}, {"frequency_cm-1": 182, "symmetry": "B2u", "relative_intensity": null, "raman_active": false, "kinetic_energy": "F 100%", "motion": "bends ReF₆ groups"}, {"frequency_cm-1": 183, "symmetry": "Eg", "relative_intensity": null, "raman_active": true, "kinetic_energy": "F 100%", "motion": "bends ReF₆ groups"}, {"frequency_cm-1": 186, "symmetry": "A1u", "relative_intensity": null, "raman_active": false, "kinetic_energy": "F 97%", "motion": "bends ReF₆ groups"}, {"frequency_cm-1": 195, "symmetry": "B1u", "relative_intensity": null, "raman_active": false, "kinetic_energy": "F 97%", "motion": "bends ReF₆ groups"}, {"frequency_cm-1": 202, "symmetry": "Eu (⊥ c)", "relative_intensity": 8, "raman_active": false, "kinetic_energy": "Cl 48%, K 44%"}, {"frequency_cm-1": 202, "symmetry": "A2g", "relative_intensity": null, "raman_active": false, "kinetic_energy": "F 65%, K 35%", "motion": "bends ReF₆ groups"}, {"frequency_cm-1": 205, "symmetry": "A2u (∥ c)", "relative_intensity": 5, "raman_active": false, "kinetic_energy": "Cl 41%, K 35%, F 23%"}, {"frequency_cm-1": 207, "symmetry": "A1u", "relative_intensity": null, "raman_active": false, "kinetic_energy": "Cl 50%, K 50%"}, {"frequency_cm-1": 213, "symmetry": "A2u (∥ c)", "relative_intensity": 2, "raman_active": false, "kinetic_energy": "F 71%, K 18%", "motion": "bends ReF₆ groups"}, {"frequency_cm-1": 217, "symmetry": "Eu (⊥ c)", "relative_intensity": 8, "raman_active": false, "kinetic_energy": "F 76%, Re 15%", "motion": "bends ReF₆ groups"}, {"frequency_cm-1": 219, "symmetry": "A1g", "relative_intensity": null, "raman_active": true, "kinetic_energy": "F 100%", "motion": "bends ReF₆ groups"}, {"frequency_cm-1": 221, "symmetry": "B2g", "relative_intensity": null, "raman_active": true, "kinetic_energy": "F 99%", "motion": "bends ReF₆ groups"}, {"frequency_cm-1": 235, "symmetry": "Eu (⊥ c)", "relative_intensity": 5, "raman_active": false, "kinetic_energy": "F 78%, Re 17%", "motion": "bends ReF₆ groups"}, {"frequency_cm-1": 250, "symmetry": "A2u (∥ c)", "relative_intensity": 5, "raman_active": false, "kinetic_energy": "F 83%, Re 17%", "motion": "bends ReF₆ groups"}, {"frequency_cm-1": 258, "symmetry": "B1u", "relative_intensity": null, "raman_active": false, "kinetic_energy": "F 83%, Re 17%", "motion": "bends ReF₆ groups"}, {"frequency_cm-1": 519, "symmetry": "Eu (⊥ c)", "relative_intensity": 100, "raman_active": false, "kinetic_energy": "F 83%, Re 17%", "motion": "stretches Re–F antisymmetrically"}, {"frequency_cm-1": 519, "symmetry": "B1u", "relative_intensity": null, "raman_active": false, "kinetic_energy": "F 81%, Re 19%", "motion": "stretches Re–F antisymmetrically"}, {"frequency_cm-1": 521, "symmetry": "A2u (∥ c)", "relative_intensity": 61, "raman_active": false, "kinetic_energy": "F 80%, Re 20%", "motion": "stretches Re–F antisymmetrically"}, {"frequency_cm-1": 528, "symmetry": "Eg", "relative_intensity": null, "raman_active": true, "kinetic_energy": "F 100%", "motion": "stretches Re–F antisymmetrically"}, {"frequency_cm-1": 541, "symmetry": "A1g", "relative_intensity": null, "raman_active": true, "kinetic_energy": "F 100%", "motion": "stretches Re–F antisymmetrically"}, {"frequency_cm-1": 552, "symmetry": "B2g", "relative_intensity": null, "raman_active": true, "kinetic_energy": "F 100%", "motion": "stretches Re–F antisymmetrically"}, {"frequency_cm-1": 559, "symmetry": "Eu (⊥ c)", "relative_intensity": 3, "raman_active": false, "kinetic_energy": "F 82%, Re 17%", "motion": "stretches Re–F antisymmetrically"}, {"frequency_cm-1": 608, "symmetry": "B2g", "relative_intensity": null, "raman_active": true, "kinetic_energy": "F 100%", "motion": "stretches Re–F symmetrically"}, {"frequency_cm-1": 609, "symmetry": "A1g", "relative_intensity": null, "raman_active": true, "kinetic_energy": "F 100%", "motion": "stretches Re–F symmetrically"}]}}, "ground_state": {"method": "r²SCAN", "program": "dft", "energy_above_hull_meV_per_atom": 22, "magnetic_order": "ferromagnetic", "kind_of_order_is_decided_in_this_method": false}, "notes_on_the_results": {"notes": ["No line or strength counts as a value, since the structure is unstable.", "The Born charges, as means over directions and each element's atoms, are 1.18 for K, 3.72 for Re, −1.05 for Cl and −1.04 for F. A line's dipole needn't follow from the mean Born charges, since their principal values run from −1.90 to −0.61 for F.", "An imaginary frequency means that in r²SCAN the crystal would distort along that vibration. Moving the atoms along the vibration at 38i cm⁻¹ would lower the space group to P4/m.", "The remaining notes are on the crystal's structure and ground state.", "The magnetic order is undecided, since the lowest states are too close to rank with confidence.", "The gap depends on the order: in r²SCAN and on the same k-points, another state, with opposed spins and no net moment, has a gap that is 0.06 eV wider.", "Without a U, the gap in r²SCAN of a compound with moments on an open d shell can be several times too narrow."]}, "run_times": {"this_property": ["r²SCAN finite-difference Γ-point phonons with their ground state (22 atoms, 24 k-points, spin-polarised): 57 s on 16 vCPUs (AMD EPYC).", "r²SCAN single point with Berry-phase polarisation, 8 runs (22 atoms, 36 k-points, spin-polarised): 19 to 37 s each on 4 vCPUs (AMD EPYC), summing to 4.0 min.", "r²SCAN single point with Berry-phase polarisation, 9 runs (22 atoms, 36 k-points, spin-polarised): 11 to 18 s each on 16 vCPUs (AMD EPYC), summing to 2.2 min.", "HSE06 single point (22 atoms, 8 k-points, spin-polarised): 18 s on 16 vCPUs (AMD EPYC).", "HSE06 DFPT permittivity and Born charges with their ground state (22 atoms, 8 k-points, further k-points of its own for the field's response, spin-polarised): 3.2 min on 32 vCPUs (AMD EPYC).", "Together these used 2.9 vCPU-hours."]}}